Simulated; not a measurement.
{"material": "amorphous Si₆₅Al₂₇La₈ oxynitride with 53% N", "family": "silicate glasses and oxynitrides", "design": {"base": "Si", "second": "Al", "second_percent": 27, "third": "La", "third_percent": 8, "fourth": null, "fourth_percent": 0, "nitrogen": 53}, "nominal_atomic_percent": {"Al": 11.05, "La": 3.28, "N": 31.3, "O": 27.76, "Si": 26.61}, "method": "One cell of this glass, which learned potentials quenched from the melt and DFT then relaxed. One cell's values scatter about the glass's. Springs kept the hot anions from pairing. So fast a quench leaves more disorder than a real glass has, and the composition may really crystallise or unmix. VASP then calculated the cells in r²SCAN+rVV10 at one k-point, without spin. A cell counts as relaxed if no force is over 0.15 eV/Å. A learned potential proposes how the ions follow a strain or a field, and directions in which it slides are pinned. That can leave one cell's modulus a fifth too high. The moduli are Voigt's averages, an upper bound. Neighbours are counted within 1.32 times the cation's usual distance to its three nearest anions, and their means are over the cations. The mean bond length averages each kind of bond's median. The formation energy is from the elements' crystals and molecules, whose runs had their own cutoff and k-meshes, with no correction. ε∞ and the Born charges are plain r²SCAN's. The spectrum is VASP's r²SCAN+U, with a U of 3 eV on La's 4f shell, in Dudarev's form. It is of independent electrons on a 2×2×2 mesh, with the empty bands raised by HSE06's shift from r²SCAN+U's levels. Tauc's line is fitted where α is 30,000 to 200,000 per cm, and no gap is given where it ends well below the cells' lowest transitions. The index is at 633 nm, from ε∞ in a finite field, with that spectrum's dispersion.", "check_against_measurements": {"summary": "Against measurements on dense films and bulk glasses of oxides and oxynitrides, this method's mean error, and its root-mean-square error in a change, were: density 1% low and 5% (45 cases); Young's modulus 18% low and 21% (29 cases); index 1% high and 3% (34 cases); dielectric constant κ 3% low and 37% (76 cases); Tauc gap 13% low and 23% (31 cases, and 1 with no value). Over amorphous materials of all sorts, they were 1% high and 2% for 50 bond lengths, and 1% high and 13% for 53 coordination numbers. No formation energy or thermal conductivity was compared. Those cases had no U on La, so the Tauc gap and the index with it haven't been compared with measurements.", "properties": {"density": {"bar": "met", "least_change_taken_as_resolved": "12%"}, "Young's modulus": {"bar": "missed, with an error in a change of 21% (23% among films), against a bar of 11% and 64% for predicting no change", "least_change_taken_as_resolved": "26%"}, "refractive index": {"bar": "missed, with an error in a change of 4.1% among films, against a bar of 3.5% and 19% for predicting no change", "least_change_taken_as_resolved": "7%"}, "dielectric constant κ": {"bar": "missed, with an error in a change of 37% (45% among films), against a bar of 15% and 90% for predicting no change", "least_change_taken_as_resolved": "45%"}, "Tauc gap": {"bar": "missed, with an error in a change of 23%, against a bar of 9% and 39% for predicting no change", "least_change_taken_as_resolved": "26%"}, "mean bond length": {"bar": "missed, with an error in a change of 2.7% among films, against a bar of 2% and 22% for predicting no change", "least_change_taken_as_resolved": "4%"}, "mean coordination number": {"bar": "missed, with an error in a change of 13% (15% among films), against a bar of 10% and 69% for predicting no change", "least_change_taken_as_resolved": "17%"}}}, "atoms_in_the_cell": {"Al": 11, "La": 3, "N": 30, "O": 28, "Si": 26}, "density_g_per_cm3": 3.261, "youngs_modulus_gpa": 164.638, "mean_coordination": 4.425, "mean_bond_length_angstrom": 1.861, "formation_energy_ev_per_atom": -2.066, "static_dielectric_constant": 8.965, "refractive_index": 1.85, "tauc_gap_ev": 4.894, "bulk_modulus_gpa": 103.327, "shear_modulus_gpa": 66.685, "electronic_dielectric_constant": 3.342, "hse06_gap_between_levels_at_gamma_ev": 4.592, "failures": [], "structure_from_the_learned_potential": {"cubic_cell_side_angstrom": 10.581, "positions_angstrom": {"Al": [[2.518, 9.896, 8.18], [6.02, 3.057, 1.783], [0.873, 3.417, 4.303], [6.139, 8.99, 2.784], [9.552, 7.09, 2.83], [5.91, 1.318, 4.172], [2.901, 5.175, 5.06], [4.538, 9.753, 5.507], [9.599, 9.929, 4.601], [9.856, 9.771, 7.356], [2.789, 5.279, 9.395]], "La": [[7.298, 6.949, 6.216], [6.991, 6.52, 0.064], [5.935, 0.32, 0.273]], "N": [[4.209, 4.337, 8.73], [3.131, 8.814, 6.631], [1.607, 1.926, 5.011], [3.913, 6.0, 6.329], [8.88, 0.69, 3.478], [5.876, 9.219, 6.84], [0.671, 9.856, 5.469], [0.607, 6.524, 2.265], [6.293, 5.665, 4.347], [3.391, 6.038, 3.344], [10.025, 0.991, 6.859], [6.047, 4.177, 6.616], [6.211, 9.926, 4.39], [10.097, 2.05, 9.394], [1.206, 2.418, 0.663], [7.854, 2.724, 7.988], [1.043, 4.875, 5.516], [2.509, 5.479, 0.603], [1.959, 3.871, 2.823], [1.493, 7.41, 4.677], [2.487, 6.906, 8.57], [8.578, 9.253, 6.036], [7.124, 2.816, 4.176], [4.963, 4.603, 2.0], [0.056, 6.446, 7.198], [3.246, 9.545, 4.167], [1.304, 4.279, 8.751], [3.521, 3.564, 5.9], [10.465, 4.483, 0.583], [10.023, 3.195, 3.165]], "O": [[1.455, 0.162, 9.83], [2.408, 8.355, 2.052], [6.922, 1.023, 6.241], [8.407, 6.732, 1.598], [5.36, 1.585, 2.509], [8.219, 4.705, 5.939], [0.838, 8.904, 8.034], [10.043, 3.596, 7.127], [4.133, 9.788, 8.988], [2.352, 0.853, 7.071], [9.464, 10.007, 9.05], [6.932, 0.338, 8.811], [2.626, 0.359, 1.67], [5.763, 2.846, 10.554], [0.291, 6.938, 10.002], [7.655, 5.594, 8.374], [9.584, 8.916, 3.051], [5.141, 1.996, 8.093], [7.445, 9.651, 1.731], [7.76, 2.589, 1.688], [5.008, 7.343, 8.221], [3.537, 1.787, 10.098], [9.826, 0.095, 0.917], [5.784, 7.307, 2.372], [9.465, 6.714, 4.607], [4.753, 9.595, 1.896], [6.411, 8.635, 9.799], [4.432, 1.07, 5.365]], "Si": [[9.486, 2.255, 7.831], [3.181, 4.787, 2.031], [0.868, 7.308, 8.505], [8.51, 2.377, 3.144], [2.266, 1.189, 0.35], [4.621, 2.849, 9.4], [0.585, 4.731, 7.272], [6.84, 4.232, 5.044], [2.076, 8.911, 5.225], [0.793, 5.942, 0.675], [0.545, 3.478, 1.877], [3.595, 7.265, 7.357], [0.264, 6.457, 5.439], [7.059, 9.995, 5.921], [3.25, 9.673, 2.483], [10.289, 0.427, 9.968], [6.674, 1.521, 7.793], [0.904, 0.859, 6.066], [0.471, 3.359, 9.973], [5.465, 8.912, 8.499], [5.229, 5.946, 3.09], [3.119, 1.967, 5.799], [1.999, 7.119, 3.025], [4.44, 4.485, 7.004], [8.927, 10.191, 2.171], [7.528, 4.285, 7.446]]}}, "structure_relaxed_by_dft": {"cubic_cell_side_angstrom": 10.558, "positions_angstrom": {"Al": [[2.553, 9.923, 8.174], [6.033, 3.041, 1.808], [0.861, 3.413, 4.291], [6.126, 8.927, 2.728], [9.495, 7.027, 2.837], [5.856, 1.298, 4.117], [2.888, 5.216, 5.137], [4.526, 9.724, 5.458], [9.612, 9.862, 4.575], [9.863, 9.79, 7.296], [2.8, 5.273, 9.376]], "La": [[6.956, 6.869, 6.333], [6.93, 6.537, 0.009], [5.982, 0.368, 0.342]], "N": [[4.261, 4.373, 8.742], [3.143, 8.823, 6.629], [1.633, 1.943, 4.99], [4.003, 6.037, 6.359], [8.904, 0.652, 3.47], [5.866, 9.173, 6.721], [0.678, 9.852, 5.505], [0.588, 6.501, 2.276], [6.259, 5.635, 4.322], [3.367, 5.997, 3.371], [10.037, 1.106, 6.84], [6.13, 4.19, 6.6], [6.181, 9.903, 4.298], [10.073, 2.034, 9.435], [1.236, 2.42, 0.665], [7.755, 2.592, 8.004], [0.974, 4.818, 5.585], [2.5, 5.454, 0.61], [1.924, 3.862, 2.823], [1.503, 7.357, 4.716], [2.53, 6.916, 8.574], [8.578, 9.259, 6.006], [7.052, 2.816, 4.04], [4.935, 4.559, 1.996], [0.08, 6.478, 7.227], [3.225, 9.508, 4.145], [1.344, 4.227, 8.714], [3.543, 3.599, 5.922], [10.443, 4.471, 0.574], [9.979, 3.176, 3.151]], "O": [[1.477, 0.176, 9.797], [2.419, 8.293, 2.041], [6.87, 1.018, 6.121], [8.329, 6.693, 1.617], [5.287, 1.57, 2.459], [8.27, 4.603, 5.81], [0.867, 8.939, 8.05], [9.72, 3.824, 7.506], [4.15, 9.829, 8.964], [2.368, 0.898, 7.068], [9.397, 10.061, 8.977], [6.617, 0.15, 8.593], [2.594, 0.331, 1.67], [5.796, 2.826, 10.521], [0.33, 6.944, 9.996], [7.668, 5.552, 8.318], [9.592, 8.854, 3.04], [5.058, 2.03, 8.018], [7.455, 9.61, 1.724], [7.743, 2.395, 1.626], [5.1, 7.459, 8.223], [3.565, 1.801, 10.109], [9.865, 0.014, 0.91], [5.706, 7.267, 2.338], [9.438, 6.688, 4.606], [4.748, 9.573, 1.847], [6.447, 8.666, 9.83], [4.41, 1.077, 5.319]], "Si": [[9.409, 2.233, 7.911], [3.16, 4.754, 2.041], [0.912, 7.342, 8.507], [8.494, 2.311, 3.105], [2.284, 1.188, 0.356], [4.634, 2.861, 9.386], [0.505, 4.761, 7.335], [6.853, 4.209, 4.988], [2.079, 8.883, 5.24], [0.789, 5.932, 0.69], [0.531, 3.456, 1.868], [3.667, 7.313, 7.401], [0.225, 6.438, 5.466], [7.058, 9.95, 5.802], [3.246, 9.625, 2.458], [10.293, 0.407, 9.948], [6.547, 1.476, 7.669], [0.928, 0.897, 6.054], [0.488, 3.354, 9.957], [5.597, 9.122, 8.469], [5.195, 5.901, 3.073], [3.13, 2.0, 5.795], [1.978, 7.083, 3.038], [4.518, 4.485, 7.013], [8.943, 10.129, 2.165], [7.706, 4.207, 7.385]]}}, "run_times": ["melt and quench on the learned potential PET-MAD-S 1.6 (with VASP's single points, to correct its pressure), 6 runs (98 to 100 atoms): 7,357 to 8,434 s each on 4 vCPUs (AMD EPYC).", "r²SCAN+rVV10 relaxation in VASP, 6 runs (98 to 100 atoms): 207 to 536 s each on 16 vCPUs (AMD EPYC, Intel Xeon).", "r²SCAN response to a field in VASP, 4 runs (98 to 100 atoms): 1,042 to 1,936 s each on 16 vCPUs (AMD EPYC).", "r²SCAN+rVV10 force constants in VASP, 4 runs (98 to 100 atoms): 473 to 791 s each on 16 vCPUs (AMD EPYC, Intel Xeon).", "r²SCAN+rVV10 elastic constants in VASP, 6 runs (98 to 100 atoms): 585 to 1,247 s each on 16 vCPUs (AMD EPYC, Intel Xeon).", "HSE06 levels in VASP, 4 runs (98 to 100 atoms): 159 to 227 s each on 16 vCPUs (AMD EPYC).", "r²SCAN+U levels in VASP, 4 runs (98 to 100 atoms): 119 to 186 s each on 4 vCPUs (AMD EPYC, Intel Xeon).", "r²SCAN+U optical spectrum in VASP, 4 runs (98 to 100 atoms): 525 to 655 s each on 16 vCPUs (AMD EPYC, Intel Xeon)."]}